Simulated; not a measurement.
{"formula": "ZnTi(BO3)2", "space_group": "P2_1/c", "property": "point defect", "of": {"defect": "O vacancy", "site": ["O", "4e", 0.0642, 0.6735, 0.904]}, "method": {"name": "r²SCAN supercell at one k-point, searched from several starting structures in PBEsol, corrected for its size, and set against HSE06's band edges", "program": "VASP 6.6.1, with our DFT code for the band edges and the permittivity, and pydefect 0.10.1 for the correction", "known_error": "Seven anion vacancies' levels were 0.6 eV from measured ones on average; formation energies were 0.5 eV off for Schottky and Frenkel pairs, nearly all in halides, and a like calculation of neutral oxygen vacancies was 0.8 eV off."}, "notes": ["The remaining notes are on the crystal's structure and ground state.", "In a wide-gap oxide of Ti, V, Nb, Ta, Mo or W, the gap in r²SCAN is typically 0 to 15% below the measured edge of absorption, by our tests."], "caution": "Some of these results are doubtful; see the notes after them.", "values": {"host_band_gap_eV": 4.38, "stable_charges": [2, 1, 0], "further_charges_may_be_stable": true, "transition_levels": [{"charges": "+2/+1", "above_valence_band_eV": 3.46, "below_conduction_band_eV": 0.93}, {"charges": "+1/0", "above_valence_band_eV": 3.5, "below_conduction_band_eV": 0.89}], "formation_energy_with_fermi_level_at_valence_band_top_eV": {"+2": -4.63, "+1": -1.17, "0": 2.32}, "formation_energy_with_fermi_level_in_mid_gap_eV": -0.24, "growth_for_these_energies": {"favours_the_defect": "most", "chemical_potentials_from_elements_at_0_K_eV": {"O": -3.65}, "in_equilibrium_with": ["the phases into which the crystal would decompose, in its place", "elemental Zn", "solid Zn₄B₆O₁₃ from the Materials Project", "solid ZnB₄O₇ from the Materials Project"]}, "opposite_growth": {"chemical_potentials_from_elements_at_0_K_eV": {"O": -1.1}, "in_equilibrium_with": ["the phases into which the crystal would decompose, in its place", "O₂ gas at 1000 K and 1 bar"], "adds_to_formation_energy_eV": 2.55}, "unpaired_electrons": {"+2": 0, "+1": 1, "0": 0}, "capture_of_a_carrier": {"charge_before": 1, "captures": "hole", "zero_phonon_line_eV": 3.46, "relaxation_energy_eV": 0.57, "mean_phonon_energy_meV": 99, "huang_rhys_factor": 5.8, "classical_barrier_to_nonradiative_capture_eV": 3.63, "emission_peak_if_radiative_eV": 2.88, "emission_width_at_300_K_eV": 0.57}}, "structure": {"cell": {"a": 4.433, "b": 5.65, "c": 8.614, "beta": 119.54}, "sites": [["Zn", "2a", 0, 0, 0], ["Ti", "2d", 0.5, 0, 0.5], ["B", "4e", 0.2483, 0.1294, 0.7472], ["O", "4e", 0.0642, 0.6735, 0.904], ["O", "4e", 0.2742, 0.1959, 0.9081], ["O", "4e", 0.4766, 0.5385, 0.7628]], "relaxed_in": "r²SCAN", "starting_structure": "a calculated one from the Open Quantum Materials Database"}, "ground_state": {"method": "r²SCAN", "program": "our DFT code", "energy_above_hull_meV_per_atom": 72, "magnetic_order": "none"}, "notes_on_the_results": {"notes": ["Charges from +2 to 0 were calculated, in a supercell of 120 atoms whose images lie 10.5 Å apart. There, at one mean-value k-point, away from Γ, VASP relaxed seven defect structures with PBEsol, and then, with r²SCAN, the best at each charge that the defect held. A relaxation stops, often at its first step in the second functional, once it is predicted to gain under 4 meV more in the first or 8 meV in the second, and that gain is counted. One that runs out of steps may have up to 50 meV left. The size correction (after Kumagai and Oba) uses a static permittivity of 17 to 26 by axis. Of three sites it is on the one that is lowest at a charge of +2, by 0.15 and 0.16 eV in PBEsol. Its other charges were started only there, and on another site its levels may differ.", "Aligned by the mean electrostatic potential, HSE06's valence-band top lies 0.83 eV below r²SCAN's, and its conduction-band bottom 0.56 eV above r²SCAN's, whose gap is 2.99 eV with the supercell's settings. Unless it is said below, a deep level stays put while those edges move, so its depth changes by that edge's shift.", "At a charge of +2, its nearest B (at first 1.38 Å away) moves about 0.6 Å outwards. At a charge of +1, with one unpaired electron and 61% of the atoms' spin on one Ti, its nearest B (at first 1.38 Å away) moves about 0.55 Å outwards. At a charge of 0, its nearest B (at first 1.38 Å away) moves about 0.2 Å inwards.", "These energies put the crystal 72 meV per atom above its competing phases of other formulas, so it is taken as level with them, which narrows the chemical potentials' range or fixes them.", "At a charge of +1 the defect can capture a hole from the valence-band top, which frees 3.46 eV. The atoms then move, by 1.1 amu^½ Å in mass-weighted distance, and give 0.57 eV to phonons, so the emission peaks at 2.88 eV. Of that relaxation, 0.29 eV is the correction for the cell's size, mostly for the ions' polarisation beyond it. The motion and its forces are only those within the cell. By the forces that set off that motion, the phonons' mean energy is 99 meV, and so the Huang–Rhys factor is 5.8. That makes the band 0.56 eV wide at half its height in the cold, and 0.57 eV at 300 K. The two states' parabolas cross 3.6 eV up, which is the classical barrier to capture without light. Any error in HSE06's gap passes into these energies. Stiff modes rule the phonons' mean energy, so the Huang–Rhys factor is a lower bound. The hole is taken from its band's edge, though by this method it first traps itself in this crystal, by 0.75 eV, which would lower the zero-phonon line by as much. In our tests in GaN, this method's emission peaks were 0.15 to 0.9 eV too low.", "No run was made at a negative charge, since the search stops where PBEsol shows no level of the defect's own for more electrons, so such a state isn't ruled out.", "O₂ is taken as no richer than at 1000 K and 1 bar, and all else is at 0 K. With the Fermi level less than 2.31 eV above the valence-band top its energy is below zero, so it would form until it had pushed the Fermi level back. No growth is in equilibrium with so unstable a crystal. Its own atoms' chemical potentials are on average 0.07 eV higher than those that are used, and one element's may be many times that, which would shift the formation energies, but not the levels.", "The charge +1 is stable by only 0.02 eV, which is within this method's error, so it may not be stable at all. In such a compound of Ti, HSE06's gap may be too wide as well as too narrow, and the levels' depths err with it. The edges' error also passes into the formation energies of charged states, and of those with a shallow or localised carrier."]}, "run_times": {"this_property": ["Our DFT code, r²SCAN single point (20 atoms, 48 k-points): 5 s on 4 vCPUs (AMD EPYC).", "Our DFT code, HSE06 single point with band energies (20 atoms, 36 k-points, bands at 5 k-points): 2.6 min on 16 vCPUs (Intel Xeon).", "Our DFT code, r²SCAN single point with band energies (20 atoms, 96 k-points, bands at 4 k-points): 15 s on 4 vCPUs (Intel Xeon).", "Our DFT code, r²SCAN DFPT Γ-point phonons, permittivity and Born charges with their ground state (20 atoms, 48 k-points, further k-points of its own for the field's response): 46 s on 16 vCPUs (Intel Xeon).", "pydefect, finite-size charge corrections, 10 runs: 2 to 4 s each on 4 vCPUs, summing to 26 s.", "Its runs, timed or not, include those on the perfect crystal, and any on an element, but not those behind its hull of competing phases."]}}